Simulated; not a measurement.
{"material": "amorphous SiO₂/largely crystalline HfO₂ with an oxide layer of 75% V and 25% W", "family": "dipole layers between amorphous silica and largely crystalline hafnia", "design": {"dopant": "W", "codopant": "V", "share": 75}, "added_cations_1e14_per_cm2": {"V": 5.44, "W": 1.81}, "method": "Learned potentials made this structure. NEP89 quenched the two films, and PET-MAD relaxed them, and then, with every mass set to 25 u, melted the middle of the stack at 5000 K, held it at 3200 K for 4.5 ps, cooled it to 1400 K in 9 ps and then to 100 K, and relaxed it. r²SCAN at 500 eV (PAW, Γ point, dipole correction) then relaxed it for up to 12 steps, towards 0.12 eV/Å. Atoms tagged 0 stayed where the potentials put them, and those tagged 2 moved as one body. The undoped stacks' and crystalline oxides' values were calculated beforehand in the DFT code, with the same PAW files. A threshold shift is the vacuum step of a blank, which is the same stack with a layer of HfO₂, less this stack's.", "check_against_measurements": "This method missed its check: for six elements, differences between mean shifts were 0.32 V off, where 0.25 was allowed and predicting no change gives 0.44. That supports a large change's direction, and not its size. The other quantities are unchecked. No measured shift was compared for V. No measured shift was compared for W.", "limits": "There is no silicon channel, gate metal or fixed charge, and the layer was put at the interface by hand. The potentials have no explicit long-range electrostatics. PET-MAD's energies favour large dipoles more than r²SCAN's do, so it probably exaggerates differences between layers. The slab's free faces can set its gap. The melt's height is fixed by an assumed volume for each oxide, which the added thickness mostly repeats.", "note": "This is one small glass. Its step scatters from glass to glass by 0.6 to 1.2 V, depending on the layer, so only the mean of many is a prediction. A state's shares are as the DFT code divides it among the atoms, and another division would give other shares.", "zero_of_the_shifts": "The blank only adds HfO₂ to HfO₂, which should shift nothing, yet its vacuum step lies 0.26 ± 0.05 V from that of the stack with no layer, for an unknown cause. So the zero of these shifts is unsure by about that much, and those from the blank were mostly more negative than the measured ones. This layer's mean shift is negative from the blank and positive from the stack with no layer, so the calculation doesn't show which way it moves a threshold.", "threshold_shift_of_all_cells_V": {"mean": -0.19, "standard_error": 0.072, "cells": 119, "mean_from_the_stack_with_no_layer": 0.081}, "r2SCAN": {"vacuum_step_hafnia_less_silica_eV": -1.102, "slab_gap_eV": 2.1, "highest_filled_state_shares": {"Si": 0.0, "O": 0.95, "Hf": 0.05, "V": 0.0, "W": 0.0}, "lowest_empty_state_shares": {"Si": 0.0, "O": 0.27, "Hf": 0.03, "V": 0.66, "W": 0.04}, "threshold_shift_V": -1.04, "largest_force_left_eV_per_angstrom": 0.118, "dopants": {"V": {"effective_coordination_number": 3.88, "oxygen_bond_angstrom": 1.724, "share_of_its_oxygens_on_Si": 0.25, "share_of_its_oxygens_on_Hf": 0.58}, "W": {"effective_coordination_number": 4.78, "oxygen_bond_angstrom": 1.854, "share_of_its_oxygens_on_Si": 0.0, "share_of_its_oxygens_on_Hf": 0.82}}, "Si_O_Si_bridges": 45, "oxygens_on_one_Si": 6, "O_O_bonds": 0}, "structure_from_the_learned_potentials": {"cell_angstrom": [10.5, 10.5, 30.0], "elements": "Si Si O O O Si O Si Si O O Si O O Si O O O O O O Si O O Si Si Si Si O O O Si O O O O Si O Si O O O O O Si O O O Si O O Si O Si O O Si O O O Si O Si O O O O O Si O Si O Hf O Hf O O O O O O O O O Hf Hf Hf Hf O O O O O O O Hf Hf Hf O O O O O Hf Hf O O O O Hf O Hf O O O Hf O Hf Hf O Hf O O Hf O O O O Hf Hf Hf O Hf O O O O O Hf O Hf O O O O V O V O O O O W O V V V O O O O O O V O O O W O O O O O", "tags": "11010011101110000100101101000010011000100000001101111100010111110011101111111111112121212122211211222122222122221212212212121221212111212111122211111111111111111111111111111", "positions_angstrom": [[7.602, 2.489, 13.876], [5.785, 7.572, 9.392], [6.332, 1.3, 5.078], [2.589, 5.243, 12.892], [5.314, 8.679, 8.285], [4.929, 1.329, 5.931], [5.096, 1.084, 11.921], [7.94, 3.044, 10.172], [2.087, 8.509, 12.426], [9.841, 3.925, 6.805], [6.482, 3.248, 10.828], [8.822, 0.816, 11.421], [0.173, 5.428, 10.032], [1.359, 10.039, 5.324], [8.41, 9.022, 7.272], [3.289, 8.158, 5.504], [5.456, 6.79, 6.301], [8.628, 3.694, 14.184], [3.045, 9.826, 7.517], [9.927, 9.384, 6.843], [4.547, 6.702, 9.901], [8.284, 3.799, 7.266], [4.062, 3.486, 11.707], [2.525, 1.044, 11.558], [10.483, 0.13, 5.969], [10.446, 6.598, 11.14], [7.74, 1.018, 5.852], [6.879, 6.454, 6.995], [4.402, 2.863, 6.011], [0.426, 1.409, 6.84], [2.688, 5.193, 10.175], [3.821, 6.833, 6.284], [3.861, 0.31, 5.241], [7.277, 1.459, 15.114], [6.153, 3.037, 13.369], [8.003, 7.577, 6.667], [0.567, 2.962, 7.231], [3.082, 6.84, 7.762], [0.224, 3.804, 10.233], [7.867, 2.301, 6.838], [8.279, 9.181, 8.864], [9.19, 0.723, 5.098], [6.716, 6.516, 8.615], [3.444, 5.372, 5.657], [4.472, 10.071, 8.29], [1.948, 3.514, 6.656], [8.18, 1.501, 12.73], [4.213, 0.035, 9.782], [2.856, 9.693, 5.887], [10.006, 5.912, 12.558], [8.152, 1.434, 10.066], [3.547, 5.818, 8.978], [6.621, 8.195, 10.612], [1.159, 0.803, 12.382], [8.104, 3.951, 8.858], [0.556, 2.949, 8.849], [3.469, 4.04, 6.607], [3.487, 9.172, 11.867], [7.447, 10.14, 6.634], [8.502, 9.755, 11.46], [5.434, 2.69, 11.954], [2.418, 7.655, 13.757], [2.715, 4.342, 11.553], [5.208, 9.91, 14.488], [3.98, 4.497, 8.112], [5.157, 0.792, 7.465], [1.26, 7.555, 11.371], [10.415, 1.032, 11.396], [3.864, 0.176, 11.336], [7.414, 4.981, 6.57], [8.172, 8.63, 10.38], [9.203, 7.432, 10.576], [3.34, 6.569, 17.396], [8.986, 6.285, 15.025], [4.018, 1.557, 20.744], [2.639, 5.338, 20.555], [7.374, 8.85, 19.539], [3.524, 5.593, 15.395], [5.763, 2.61, 21.282], [9.51, 8.252, 18.057], [4.902, 5.181, 17.81], [9.448, 2.522, 21.298], [2.378, 9.574, 24.914], [8.985, 2.242, 16.861], [2.376, 2.89, 23.388], [1.769, 3.759, 19.417], [5.876, 8.139, 23.394], [0.816, 8.598, 17.154], [4.126, 6.735, 22.908], [4.879, 1.268, 17.048], [9.378, 9.57, 24.919], [7.626, 9.257, 23.101], [2.376, 1.514, 24.861], [5.859, 5.326, 20.257], [5.562, 8.123, 21.2], [4.128, 0.224, 24.486], [7.004, 1.395, 17.421], [4.294, 9.892, 16.35], [2.377, 6.764, 24.864], [0.626, 9.257, 23.098], [0.629, 6.736, 22.907], [0.545, 9.808, 19.512], [0.626, 4.007, 23.096], [5.876, 2.89, 23.388], [7.628, 0.223, 24.487], [2.374, 4.322, 24.915], [7.625, 6.737, 22.908], [0.207, 4.902, 19.864], [4.125, 1.486, 22.904], [7.627, 5.474, 24.487], [0.629, 1.485, 22.903], [9.377, 2.89, 23.388], [1.439, 7.408, 18.842], [5.878, 4.318, 24.917], [7.731, 5.828, 18.154], [4.126, 5.474, 24.489], [7.628, 1.486, 22.904], [7.6, 1.775, 20.804], [0.627, 5.473, 24.486], [9.377, 6.76, 24.861], [0.451, 1.077, 20.838], [4.127, 4.008, 23.1], [2.436, 7.865, 21.285], [9.377, 8.14, 23.392], [9.684, 7.852, 20.886], [4.13, 9.26, 23.097], [9.377, 1.51, 24.857], [2.485, 4.522, 17.714], [2.378, 8.14, 23.391], [2.571, 9.124, 19.664], [0.628, 0.224, 24.484], [1.168, 2.111, 16.552], [4.3, 6.441, 20.812], [8.902, 0.368, 18.413], [5.876, 9.568, 24.922], [9.075, 0.058, 20.893], [9.377, 4.32, 24.915], [2.262, 2.679, 21.201], [4.154, 3.266, 17.172], [3.694, 2.653, 19.068], [0.865, 6.516, 20.66], [5.878, 1.508, 24.856], [7.627, 4.008, 23.098], [5.874, 6.759, 24.863], [7.859, 9.128, 14.235], [2.251, 6.026, 14.456], [10.498, 10.344, 16.5], [10.149, 1.252, 17.483], [1.355, 3.471, 11.362], [1.655, 7.137, 16.155], [1.101, 1.783, 13.682], [2.384, 0.216, 20.945], [6.609, 4.684, 18.685], [6.253, 3.327, 17.24], [5.884, 9.594, 20.281], [2.058, 1.751, 15.18], [6.843, 10.135, 14.911], [3.979, 7.496, 19.166], [4.423, 7.953, 16.552], [6.622, 9.956, 16.66], [7.607, 3.275, 19.352], [6.583, 0.804, 19.281], [4.379, 10.19, 19.594], [9.66, 5.182, 14.136], [3.357, 2.841, 15.31], [0.803, 5.008, 14.784], [9.288, 3.495, 10.976], [9.165, 9.093, 19.609], [2.543, 9.539, 17.641], [0.571, 2.033, 19.028], [2.723, 0.204, 15.28], [6.067, 0.091, 21.546], [1.127, 9.746, 12.852]]}, "structure_after_r2SCAN": {"cell_angstrom": [10.5, 10.5, 30.0], "elements": "Si Si O O O Si O Si Si O O Si O O Si O O O O O O Si O O Si Si Si Si O O O Si O O O O Si O Si O O O O O Si O O O Si O O Si O Si O O Si O O O Si O Si O O O O O Si O Si O Hf O Hf O O O O O O O O O Hf Hf Hf Hf O O O O O O O Hf Hf Hf O O O O O Hf Hf O O O O Hf O Hf O O O Hf O Hf Hf O Hf O O Hf O O O O Hf Hf Hf O Hf O O O O O Hf O Hf O O O O V O V O O O O W O V V V O O O O O O V O O O W O O O O O", "tags": "11010011101110000100101101000010011000100000001101111100010111110011101111111111112121212122211211222122222122221212212212121221212111212111122211111111111111111111111111111", "positions_angstrom": [[7.612, 2.403, 13.88], [5.788, 7.574, 9.392], [6.332, 1.3, 5.078], [2.597, 5.212, 12.861], [5.314, 8.679, 8.285], [4.929, 1.329, 5.931], [5.101, 1.032, 11.938], [7.971, 3.023, 10.167], [2.089, 8.454, 12.453], [9.841, 3.925, 6.805], [6.516, 3.177, 10.841], [8.857, 0.792, 11.406], [0.19, 5.41, 10.044], [1.359, 10.039, 5.324], [8.41, 9.022, 7.272], [3.289, 8.158, 5.504], [5.456, 6.79, 6.301], [8.648, 3.604, 14.194], [3.045, 9.826, 7.517], [9.927, 9.384, 6.843], [4.549, 6.706, 9.898], [8.284, 3.799, 7.266], [4.093, 3.451, 11.703], [2.537, 0.997, 11.586], [10.483, 0.13, 5.969], [10.434, 6.563, 11.16], [7.74, 1.018, 5.852], [6.879, 6.454, 6.995], [4.402, 2.863, 6.011], [0.426, 1.409, 6.84], [2.71, 5.178, 10.174], [3.821, 6.833, 6.284], [3.861, 0.31, 5.241], [7.314, 1.337, 15.097], [6.166, 2.972, 13.386], [8.003, 7.577, 6.667], [0.567, 2.962, 7.231], [3.082, 6.84, 7.762], [0.246, 3.787, 10.238], [7.867, 2.301, 6.838], [8.279, 9.181, 8.864], [9.19, 0.723, 5.098], [6.716, 6.516, 8.615], [3.444, 5.372, 5.657], [4.472, 10.071, 8.29], [1.948, 3.514, 6.656], [8.169, 1.454, 12.699], [4.204, 0.021, 9.786], [2.856, 9.693, 5.887], [9.99, 5.854, 12.566], [8.223, 1.418, 10.037], [3.553, 5.819, 8.977], [6.627, 8.195, 10.613], [1.186, 0.755, 12.429], [8.104, 3.951, 8.858], [0.556, 2.949, 8.849], [3.469, 4.04, 6.607], [3.481, 9.118, 11.867], [7.447, 10.14, 6.634], [8.551, 9.732, 11.438], [5.454, 2.638, 11.964], [2.411, 7.597, 13.787], [2.743, 4.306, 11.537], [5.303, 9.719, 14.491], [3.98, 4.497, 8.112], [5.157, 0.792, 7.465], [1.244, 7.516, 11.403], [10.444, 1.03, 11.456], [3.869, 0.127, 11.347], [7.414, 4.981, 6.57], [8.184, 8.609, 10.373], [9.19, 7.389, 10.581], [3.489, 6.381, 17.342], [9.029, 6.19, 15.052], [4.049, 1.354, 20.793], [2.634, 5.15, 20.621], [7.395, 8.719, 19.597], [3.577, 5.449, 15.322], [5.769, 2.459, 21.325], [9.491, 8.121, 18.057], [5.025, 4.978, 17.698], [9.471, 2.378, 21.344], [2.371, 9.41, 24.952], [9.111, 2.046, 16.83], [2.369, 2.726, 23.427], [1.823, 3.606, 19.443], [5.868, 7.975, 23.432], [0.842, 8.366, 17.186], [4.119, 6.572, 22.946], [4.979, 1.016, 17.072], [9.37, 9.406, 24.957], [7.618, 9.094, 23.14], [2.368, 1.35, 24.899], [5.815, 5.176, 20.218], [5.547, 7.965, 21.217], [4.121, 0.061, 24.524], [7.105, 1.146, 17.456], [4.368, 9.697, 16.336], [2.369, 6.6, 24.902], [0.619, 9.093, 23.137], [0.622, 6.573, 22.946], [0.56, 9.685, 19.514], [0.619, 3.844, 23.134], [5.869, 2.727, 23.427], [7.62, 0.059, 24.525], [2.367, 4.158, 24.953], [7.618, 6.574, 22.946], [0.245, 4.739, 19.835], [4.118, 1.322, 22.943], [7.62, 5.31, 24.526], [0.622, 1.322, 22.941], [9.369, 2.726, 23.426], [1.366, 7.283, 18.921], [5.87, 4.155, 24.956], [7.794, 5.664, 18.178], [4.119, 5.31, 24.528], [7.62, 1.322, 22.942], [7.623, 1.644, 20.853], [0.62, 5.309, 24.525], [9.37, 6.597, 24.9], [0.477, 0.934, 20.877], [4.12, 3.844, 23.139], [2.448, 7.687, 21.31], [9.369, 7.976, 23.431], [9.7, 7.712, 20.894], [4.122, 9.096, 23.136], [9.369, 1.346, 24.895], [2.604, 4.359, 17.757], [2.37, 7.976, 23.43], [2.57, 8.938, 19.68], [0.62, 0.061, 24.523], [1.348, 1.89, 16.667], [4.273, 6.274, 20.854], [8.919, 0.219, 18.411], [5.869, 9.404, 24.961], [9.09, -0.069, 20.907], [9.37, 4.156, 24.954], [2.276, 2.495, 21.227], [4.245, 3.04, 17.237], [3.736, 2.427, 19.098], [0.852, 6.335, 20.695], [5.87, 1.344, 24.894], [7.62, 3.844, 23.137], [5.866, 6.595, 24.902], [7.984, 9.054, 14.169], [2.273, 5.935, 14.458], [10.595, 10.164, 16.546], [10.24, 1.073, 17.513], [1.387, 3.432, 11.347], [1.739, 6.938, 16.177], [1.178, 1.7, 13.759], [2.41, 0.032, 20.962], [6.674, 4.516, 18.714], [6.343, 3.072, 17.363], [5.896, 9.442, 20.325], [2.169, 1.593, 15.23], [6.939, 9.998, 14.891], [3.936, 7.253, 19.174], [4.591, 7.764, 16.553], [6.789, 9.757, 16.632], [7.689, 3.188, 19.47], [6.616, 0.662, 19.336], [4.406, 9.978, 19.582], [9.676, 5.092, 14.135], [3.483, 2.664, 15.35], [0.823, 4.899, 14.75], [9.309, 3.48, 10.977], [9.192, 8.958, 19.618], [2.604, 9.262, 17.63], [0.582, 1.884, 19.07], [2.82, 0.036, 15.263], [5.976, -0.048, 21.598], [1.135, 9.696, 12.877]]}, "run_times": ["melt and quench of 2 cells with the learned potential PET-MAD, 64 runs (173 atoms): 3,516 to 6,441 s each on 4 vCPUs (AMD EPYC).", "r²SCAN relaxation, 128 runs (173 atoms): 107 to 1,546 s each on 16 vCPUs (AMD EPYC, Intel Xeon).", "HSE06 single point, 4 runs (173 atoms): 647 to 3,188 s each on 16 vCPUs (AMD EPYC, Intel Xeon)."]}